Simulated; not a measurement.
{"formula": "MgCdTe2", "space_group": "I-42d", "property": "point defect", "of": {"defect": "Al on Mg's site"}, "method": {"name": "r²SCAN+rVV10 supercell at one k-point, searched from several starting structures in PBEsol, corrected for its size, and set against HSE06's band edges", "program": "VASP 6.6.1, with our DFT code for the band edges and the permittivity, and pydefect 0.10.1 for the correction", "known_error": "Twenty donors' levels were 0.15 eV from measured ones on average, but the seven deeper than 0.1 eV were 0.4 off and the worst 1.4; formation energies were 0.5 eV off for Schottky and Frenkel pairs, nearly all in halides, and a like calculation of neutral oxygen vacancies was 0.8 eV off."}, "notes": ["Charges from +1 to −1 were calculated, in a supercell of 48 atoms whose images lie 12.1 Å apart. There, at one mean-value k-point, away from Γ, VASP relaxed nine defect structures with PBEsol, and then, with r²SCAN+rVV10, the best at each charge that the defect held. A relaxation stops, often at its first step in the second functional, once it is predicted to gain under 4 meV more in the first or 8 meV in the second, and that gain is counted. One that runs out of steps may have up to 50 meV left. The size correction (after Kumagai and Oba) uses a static permittivity of 8.6 to 8.7 by axis.", "The remaining notes are on the crystal's structure and ground state.", "The gap in r²SCAN+rVV10 is typically 20 to 30% too narrow, by our tests.", "With spin–orbit coupling a gap in r²SCAN+rVV10 is usually too narrow, so it needn't be nearer the real one than the gap without."], "caution": "Some of these results are doubtful; see the notes after them.", "structure": {"cell": {"a": 6.471, "c": 12.977}, "sites": [["Mg", "4a", 0, 0, 0], ["Cd", "4b", 0, 0, 0.5], ["Te", "8d", 0.2441, 0.25, 0.125]], "relaxed_in": "r²SCAN+rVV10", "starting_structure": "a calculated one from the Materials Project"}, "values": {"host_band_gap_eV": 2.45, "stable_charges": [1, 0], "transition_levels": [{"charges": "+1/0", "above_valence_band_eV": 2.42, "below_conduction_band_eV": 0.03, "kind": "shallow donor"}], "formation_energy_with_fermi_level_at_valence_band_top_eV": {"+1": -1.23, "0": 1.19, "-1": 3.72}, "formation_energy_with_fermi_level_in_mid_gap_eV": 0.0, "growth_for_these_energies": {"favours_the_defect": "most", "chemical_potentials_from_elements_at_0_K_eV": {"Al": 0.0, "Mg": -1.11}, "in_equilibrium_with": ["elemental Al", "solid CdTe from the Materials Project", "solid CdAl₂Te₄ from the Materials Project"]}}, "ground_state": {"method": "r²SCAN+rVV10", "program": "our DFT code", "energy_above_hull_meV_per_atom": 3, "magnetic_order": "none"}, "notes_on_the_results": {"notes": ["Aligned by the mean electrostatic potential, HSE06's valence-band top lies 0.25 eV below r²SCAN+rVV10's, and its conduction-band bottom 0.09 eV above r²SCAN+rVV10's, whose gap is 2.11 eV with the supercell's settings. These values leave out spin–orbit coupling, which narrows the ground state's gap by 0.26 eV. Unless it is said below, a deep level stays put while those edges move, so its depth changes by that edge's shift.", "The level (+1/0) is shallow: no deeper state of its electron was found by a search that began in PBEsol, and a hydrogen-like model with a calculated band mass of 0.17 free-electron masses binds it by roughly 0.031 eV. No negative state was found to be stable in the gap (though the crossing (+1/−1) lies only 0.02 eV inside the conduction band).", "At a charge of +1, it has 4 Te at 2.65 Å, where Mg had 4 Te at 2.78 Å.", "At a charge of −1 it or the atoms near it can rearrange, but the best such structure that was found misses being stable by 0.08 eV where it comes nearest: it has 3 Te at 2.82 to 2.85 Å, 1 Mg at 3.01 Å and 2 Cd at 3.22 Å, where Mg had 4 Te at 2.78 Å (of which 1 Te is now 4.42 Å away), and lies 1.9 Å off the site.", "These energies put the crystal 3 meV per atom above its competing phases of other formulas, which is within the functional's error, so it is taken as level with them, which narrows the chemical potentials' range or fixes them.", "With the Fermi level less than 1.23 eV above the valence-band top its energy is below zero, so it would form until it had pushed the Fermi level back.", "Only the nearest neighbours are listed, so longer bonds may be left out. HSE06 often makes so wide a gap too narrow, by a few tenths of an eV or, in the widest, by over 2 eV, so levels may lie further from one edge or both than is given, and one just inside the true gap may be missed. The edges' error also passes into the formation energies of charged states, and of those with a shallow or localised carrier."]}, "run_times": {"this_property": ["Our DFT code, r²SCAN single point, 2 runs (8 atoms): 8 s (32 k-points) and 11 s (147 k-points) on 4 vCPUs (AMD EPYC).", "Our DFT code, r²SCAN single point with band energies, 3 runs (8 atoms): from 6 s (32 k-points, bands at 3 k-points) to 11 s (32 k-points, bands at 39 k-points) on 4 vCPUs (AMD EPYC), summing to 27 s.", "Our DFT code, HSE06 single point (8 atoms, 32 k-points): 25 s on 16 vCPUs (AMD EPYC).", "Our DFT code, r²SCAN DFPT Γ-point phonons, permittivity and Born charges with their ground state (8 atoms, 75 k-points, further k-points of its own for the field's response): 50 s on 16 vCPUs (AMD EPYC).", "pydefect, finite-size charge corrections, 13 runs: 2 to 3 s each on 4 vCPUs, summing to 28 s.", "Its runs, timed or not, include those on the perfect crystal, and any on an element, but not those behind its hull of competing phases."]}}